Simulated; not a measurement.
{"formula": "Ba2Zn4SnSi3", "space_group": "P-4m2", "property": "electric field gradients and quadrupole couplings", "method": {"name": "r²SCAN", "program": "dft", "known_error": "In our tests on 74 crystals, 83 quadrupole couplings of various elements lay typically 10% from the measured ones, and within 25% four times in five, though small ones can be far off."}, "notes": ["The gradients are for atoms at rest. Vzz is the tensor's principal value of largest size. A coupling is the size of eQVzz/h, for the isotope's tabulated quadrupole moment Q (Stone, IAEA, INDC(NDS)-0833, 2021). A site's number counts its element's sites in the structure's order.", "Spin–orbit coupling is left out, which can move the gradients at and beside Sn. In our tests it moved some heavy elements' by next to nothing, and Bi's in Bi₂Se₃ by over half."], "caution": "Some of these results are doubtful; see the notes after them.", "structure": {"cell": {"a": 4.503, "c": 10.714}, "sites": [["Ba", "2g", 0, 0.5, 0.238], ["Zn", "1a", 0, 0, 0], ["Zn", "1b", 0.5, 0.5, 0], ["Zn", "2g", 0, 0.5, 0.6426], ["Sn", "1c", 0.5, 0.5, 0.5], ["Si", "1d", 0, 0, 0.5], ["Si", "2g", 0, 0.5, 0.8758]], "relaxed_in": "r²SCAN", "starting_structure": "a calculated one from the Alexandria database"}, "values": {"sites": {"Ba": {"Vzz_1e21_V_per_m2": 4.62, "asymmetry": 0.06, "isotope": "137Ba", "quadrupole_coupling_size_MHz": 26.3, "highest_NQR_line_MHz": 13.2}, "Zn1": {"Vzz_1e21_V_per_m2": -2.01, "asymmetry": 0.0, "Vzz_axis": "along c", "isotope": "67Zn", "quadrupole_coupling_size_MHz": 5.93, "highest_NQR_line_MHz": 1.78}, "Zn2": {"Vzz_1e21_V_per_m2": -2.04, "asymmetry": 0.0, "Vzz_axis": "along c", "isotope": "67Zn", "quadrupole_coupling_size_MHz": 6.02, "highest_NQR_line_MHz": 1.81}, "Zn3": {"Vzz_1e21_V_per_m2": -3.47, "asymmetry": 0.32, "Vzz_axis": "along c (towards a neighbouring Si)", "isotope": "67Zn", "quadrupole_coupling_size_MHz": 10.2, "highest_NQR_line_MHz": 3.01}, "Sn": {"Vzz_1e21_V_per_m2": -22.8, "asymmetry": 0.0}, "Si1": {"Vzz_1e21_V_per_m2": -5.18, "asymmetry": 0.0}, "Si2": {"Vzz_1e21_V_per_m2": 0.52, "asymmetry": 0.08}}}, "ground_state": {"method": "r²SCAN", "program": "dft", "energy_above_hull_meV_per_atom": 45, "magnetic_order": "none"}, "notes_on_the_results": {"notes": ["At Ba, Sn, Si1 and Si2, a coarser mesh of k-points may change the gradient by up to a quarter, or by 0.04 × 10²¹ V/m² where it is small."]}, "run_times": {"this_property": ["r²SCAN single point with electric field gradients (10 atoms, 1,960 k-points): 26 s on 16 vCPUs (AMD EPYC).", "r²SCAN single point with electric field gradients (10 atoms, 800 k-points): 51 s on 4 vCPUs (Intel Xeon).", "Together these used 10 vCPU-minutes."]}}